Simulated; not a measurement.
{"formula": "K5LiGe2O7", "space_group": "P2_1/c", "property": "Bader charges", "method": {"name": "r²SCAN, with Bader's analysis of the density", "program": "our DFT code", "known_error": "In our tests on over 100 crystals, our DFT code's and VASP's mean charges of an element differed by 0.01 e in the median, and by about 0.3 e at most, in perchlorates, where our DFT code's match a calculation with all the electrons."}, "notes": ["Sites are numbered by element in the order of the structure's list, and are given only where an element's atoms differ by 0.05 e or more.", "A Bader charge is not an oxidation state: in a salt it's usually smaller, and in an alloy it also counts how the atoms share the space.", "Our own script averages the atoms' charges, and gives any maximum of the density on a bond between two like atoms of a non-metal or metalloid to those atoms.", "The remaining notes are on the crystal's structure and ground state.", "The gap in r²SCAN is typically 20 to 30% too narrow, by our tests."], "structure": {"cell": {"a": 6.235, "b": 15.818, "c": 10.569, "beta": 109.63}, "sites": [["K", "4e", 0.1989, 0.1649, 0.4118], ["K", "4e", 0.2411, 0.5571, 0.421], ["K", "4e", 0.2516, 0.5679, 0.0828], ["K", "4e", 0.2695, 0.1301, 0.7653], ["K", "4e", 0.2818, 0.1549, 0.1105], ["Li", "4e", 0.2042, 0.7207, 0.6043], ["Ge", "4e", 0.2351, 0.5541, 0.7446], ["Ge", "4e", 0.2709, 0.7342, 0.8881], ["O", "4e", 0.0246, 0.717, 0.9292], ["O", "4e", 0.0503, 0.6126, 0.6109], ["O", "4e", 0.0874, 0.008, 0.3247], ["O", "4e", 0.2352, 0.7022, 0.2484], ["O", "4e", 0.4001, 0.6332, 0.8686], ["O", "4e", 0.4362, 0.001, 0.1943], ["O", "4e", 0.4669, 0.7191, 0.5316]], "relaxed_in": "r²SCAN", "starting_structure": "a calculated one from the Materials Project"}, "values": {"mean_charges_e": {"K": 0.84, "Li": 0.89, "Ge": 2.35, "O": -1.4}, "charges_of_unlike_sites_e": {"O1": -1.41, "O2": -1.42, "O3": -1.39, "O4": -1.41, "O5": -1.36, "O6": -1.39, "O7": -1.42}, "mean_basin_volumes_Å3": {"K": 19.9, "Li": 3.0, "Ge": 8.3, "O": 18.0}}, "ground_state": {"method": "r²SCAN", "program": "our DFT code", "energy_above_hull_meV_per_atom": 0, "magnetic_order": "none"}, "run_times": {"this_property": ["Our DFT code, r²SCAN single point with Bader charges (60 atoms, 48 k-points): 46 s on 16 vCPUs (AMD EPYC)."]}}